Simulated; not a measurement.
{"formula": "ZrOTe", "space_group": "P4/nmm", "property": "large polarons", "method": {"name": "r²SCAN+rVV10, by Fröhlich's model and Feynman's solution of it, from the band masses, the Born charges and the vibrations at Γ, with the response to a field in r²SCAN", "program": "dft", "known_error": "In our tests on six simple semiconductors and halides, the electrons' coupling lay within 20% of the value that follows from measurements in five (listed by Devreese, arXiv:cond-mat/0004497) and was half of it in CuCl (whose measured phonon we took from memory), and holes, edges of d or f bands and compounds of Pb, Bi or Po weren't tested."}, "notes": ["Spin–orbit coupling is left out. Where an edge is made of the levels of Te, other than s levels, it can change that carrier's mass severalfold, and the other values change with the mass.", "Masses are in electron masses, at the polar phonons' energy from each band edge, and α is the Fröhlich coupling. The model leaves out short-range forces, which can trap a carrier whatever its α.", "Here k is in the reciprocal vectors of the cell that is given.", "The remaining notes are on the crystal's structure and ground state.", "With spin–orbit coupling a gap in r²SCAN+rVV10 is usually too narrow, so it needn't be nearer the real one than the gap without."], "caution": "Some of these results are doubtful; see the notes after them.", "structure": {"origin_choice": 2, "cell": {"a": 3.646, "c": 8.987}, "sites": [["Zr", "2c", 0.25, 0.25, 0.1334], ["O", "2a", 0.75, 0.25, 0], ["Te", "2c", 0.25, 0.25, 0.6818]], "relaxed_in": "r²SCAN+rVV10", "starting_structure": "a calculated one from the Alexandria database"}, "values": {"electron_frohlich_coupling": 0.904, "electron_polaron_binding_meV": 34, "electron_polaron_mass_m_e": 1.3, "hole_frohlich_coupling": 0.706, "hole_polaron_binding_meV": 27, "hole_polaron_mass_m_e": 0.55, "mean_longitudinal_polar_phonon_meV": 37}, "ground_state": {"method": "r²SCAN+rVV10", "program": "dft", "energy_above_hull_meV_per_atom": 21, "magnetic_order": "none"}, "notes_on_the_results": {"notes": ["ε∞ is 10.60 and ε₀ is 19.7, and 1/ε∞ − 1/ε₀, as a mean over directions, is 0.0427. The longitudinal polar modes that screen most lie between 17 and 72 meV. One mean stands for them only roughly.", "Electrons, at a point near k = (0.28, 0.28, 0.5): the conductivity mass is 1.1, and α uses ⟨√m⟩² = 1.1. Summed over the polar modes, α is 0.90, and with a mean phonon of 37 meV the length √(ħ/2mω) is 9.5 Å. The polaron is bound by 34.2 meV, and its mass is 1.3.", "Holes, at a point near k = (0.15, 0, 0): the conductivity mass is 0.45, and α uses ⟨√m⟩² = 0.68. Summed over the polar modes, α is 0.71, and with a mean phonon of 37 meV the length √(ħ/2mω) is 12.2 Å. The polaron is bound by 26.7 meV, and its mass is 0.55. With the band's anisotropy, the coupling is taken to add to the polaron's mass as α = 1.10 would in a round band. By direction and band, the masses run from about 0.17 to 3.2 or more, so one mass stands for them only roughly. At 0.27 Å⁻¹ from this edge the band is still within 0.03 eV of it, where even the heaviest fitted mass would put it 0.09 eV away. So the band is flatter along that way than the model takes it to be, or has another valley there, and these carriers' values are rough.", "With so narrow a calculated gap, ε∞ and a light band's mass can be far off, and the polarons' values with them.", "The remaining notes are on the crystal's structure and ground state.", "At its size, the gap in r²SCAN+rVV10 is typically 20 to 40% too narrow, by our tests, and can be under half the real one."]}, "run_times": {"this_property": ["r²SCAN+rVV10 finite-difference Γ-point phonons with their ground state (6 atoms, 196 k-points): 82 s on 4 vCPUs (Intel Xeon 6975P-C).", "r²SCAN DFPT permittivity and Born charges with their ground state (6 atoms, 196 k-points, 1,176-point k-mesh for the density and further k-points of its own for the field's response): 55 s on 4 vCPUs (AMD EPYC 9R45).", "r²SCAN+rVV10 single point with band energies, 4 runs (6 atoms, 196 k-points): from 6 s (bands at 1 k-point) to 9 s (bands at 92 k-points) on 4 vCPUs (AMD EPYC), summing to 30 s.", "Together these used 11 vCPU-minutes."]}}